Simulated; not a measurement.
{"title": "GeCl₄(g) → GeCl₃* + Cl*, at the two atoms of one dimer (bare Si and bare Si) on otherwise Cl-covered Si(001)-2×1", "sort": "dissociative adsorption", "process": "epitaxy on Si from the vapour, or its doping, pretreatment or contamination", "equation": "GeCl₄(g) → GeCl₃* + Cl*", "surface": "Cl-covered Si(001)-2×1: rows of dimers, eight to a cell. Each dangling bond bears Cl, except at the reacting site. The site is the two atoms of one dimer (Si and Si), which are bare. What it costs to uncover a site isn't counted. In the equation, * marks a group on the surface.", "molecules": ["germanium tetrachloride"], "series": [{"series": "dissociative adsorption, as the cover of the other sites changes (reaction: GeCl₄(g) → GeCl₃* + Cl*; crystal: Si; face: (001)-2×1; at the two atoms of one dimer (bare Si and bare Si))", "what_changes": "the cover of the other sites", "here": "Cl"}, {"series": "dissociative adsorption, as the reaction changes (crystal: Si; face: (001)-2×1; cover of the other sites: Cl; at the two atoms of one dimer (bare Si and bare Si))", "what_changes": "the reaction", "here": "GeCl₄(g) → GeCl₃* + Cl*"}, {"series": "dissociative adsorption, as the crystal changes (reaction: GeCl₄(g) → GeCl₃* + Cl*; face: (001)-2×1; cover of the other sites: Cl; site: the two atoms of one dimer)", "what_changes": "the crystal", "here": "Si, at the two atoms of one dimer (bare Si and bare Si)"}], "method": {"slab": "The slab has 7 atomic layers, and was built at the bulk's r²SCAN+rVV10 lattice constants. Its lowest two layers are held, as is the underside's ending of H. The top's reconstruction and cover were chosen, and weren't tested against others. For this record DFT relaxed all but the 64 held atoms of the slab's 158 (Si₁₁₂H₃₂Cl₁₄), in a periodic cell of 15.37 by 15.37 Å at 90° (2.36 nm²) that is 27.5 Å high. Any DFT that went into making the slab beforehand, as for its lattice constants, was done in our DFT code, another plane-wave PAW code.", "dft": "Plane-wave PAW DFT in VASP 6.6.1, with a cutoff of 500 eV, the single k-point (0.25, 0.25), Gaussian smearing of 0.02 eV and a dipole correction. Each gas is one molecule in a box, at the same cutoff. The PAW datasets are VASP's Cl_h, Ge_d, H_GW and Si, whose projectors are applied in real space on slabs. Structures were converged on r²SCAN+rVV10's own forces, to 0.03 eV/Å unless a doubt says otherwise, by our optimiser, in which a learned potential only chooses the next point. Each energy is then a single point from a fresh start, with its total moment held at a whole number. Where a closed shell on a slab had orbitals that polarise easily, or a narrow gap, a start with opposed moments was tried too, and a triplet if that won, if the gap was narrow or, in r²SCAN+rVV10, if one atom had filled and empty levels close together. A molecule with a small gap was tried at other total moments. Other methods began from r²SCAN+rVV10's moments, and on a slab kept an open shell's total. The lowest state is given, and that search can miss a lower one. The values in HSE06-D3(BJ), rev-vdW-DF2 and RPBE are such single points on r²SCAN+rVV10's structures, and not those methods' own minima or saddles. RPBE has no dispersion term, so can put a state that dispersion binds, as it does a large adsorbed molecule, far too high. Short launches in RPBE start each run, seed its spins, and print the charges of r²SCAN+rVV10's orbitals, which they then hold still. Their energies and forces, of which VASP can warn, aren't used.", "search": "Paths were searched with the potential PET-MAD (PET-MAD-S 1.6, learned from r²SCAN without spin), with D3(BJ) added. From 2 choices of reacting atoms it relaxed 285 poses with the bonds half made, tried to climb from 9 of them to saddles, and drove the bonds from 78 other starts, and found 22 paths, repeats included. 2 of the lowest paths were then tried in DFT. A path, or another reaction altogether, may exist.", "zero_point_terms": "They are harmonic, from the vibrations of 11 atoms at and around the reacting bonds, with all the others held. Each is for r²SCAN+rVV10's own states, and needn't suit a method whose value is between others. DFT's are from central differences of 0.03 Å, which soften the turning of an X–H, so that a free H₂'s or HF's reads up to about 200i cm⁻¹. "}, "known_errors": ["This sort of step missed our check against measurements. Against 3 measured activation energies of hydrides' and HCl's sticking on Si(001) and Ge(001), with zero-point terms added and the lowest of our mechanisms for each, r²SCAN+rVV10 was off by 0.33 eV on average (98% of their mean size), and too low in each. On the same structures the error was 0.26 eV (77%) in HSE06-D3(BJ), 0.21 eV (62%) in rev-vdW-DF2, 0.19 eV (57%) in RPBE. An apparent activation energy of sticking is only a rough measure of the saddle's energy from the gas. These checks, and any counts of repeated searches, are from calculations in our DFT code, another code. On our DFT code's structures for 81 cases, VASP's barriers and energies differed from that code's by a mean 0.016 eV in r²SCAN+rVV10 (1.4% of their mean size), by 0.009 eV or less in HSE06-D3(BJ) and RPBE (under 1%), and by 0.031 eV in rev-vdW-DF2 (3%). In the 38 quickest of 64 cases that were repeated whole, r²SCAN+rVV10's values differed by a median 0.013 eV (1%). But three of those searches ended with another path or site, and had values up to fourfold, or 1.5 eV, apart.", "In 94 random steps of this kind, a second search with two to four times the tries found a path more than 0.1 eV lower, or one with no barrier, in 6, where barriers averaged 1.0 eV. Six slower ones hadn't ended, and neither search can find a mechanism that wasn't among its routes.", "In our DFT code, a finer k-mesh moved barriers and reaction energies by under 0.01 eV on average (under 1%), and by 0.17 eV at most.", "Energies are electronic ones, extrapolated to no smearing, with no zero-point, thermal or entropy terms and no spin–orbit coupling. They hold for this slab and coverage, and the slab's size wasn't varied for this case."], "reacting_bonds": {"where_the_product's_search_began": "GeCl₃ goes to a surface Si atom and Cl to the other", "bonds_to_form": ["Ge159–Si12", "Cl160–Si11"], "bonds_to_break": ["Ge159–Cl160"]}, "outcome": "No path for this step was found, so the barrier is unknown. One search ended thus: “The search hadn't ended after 182 DFT calculations.” The product is the lowest that a separate search with the potential found, relaxed by DFT.", "values": [{"quantity": "barrier", "definition": "No path was found.", "eV": null}, {"quantity": "adsorption energy", "definition": "The energy of the adsorbed complex less that of the reactants apart. It's negative where the gas binds, before it reacts. Only places near the reacting sites were searched.", "eV": {"r²SCAN+rVV10": -0.55, "HSE06-D3(BJ)": -0.7, "rev-vdW-DF2": -0.59, "RPBE": 0.4}, "agreement": "The slab's 3 methods with dispersion agree on the sign, and span 0.15 eV, or 27% of r²SCAN+rVV10's value. RPBE, without dispersion, has the opposite sign to r²SCAN+rVV10.", "zero_point_term_to_add_eV": {"r²SCAN+rVV10": 0.02}}, {"quantity": "reaction energy", "definition": "The energy of the surface after the step less that of the reactants apart. It's negative where the step releases energy.", "eV": {"r²SCAN+rVV10": -2.69, "HSE06-D3(BJ)": -2.83, "rev-vdW-DF2": -2.51, "RPBE": -1.15}, "agreement": "The slab's 3 methods with dispersion agree on the sign, and span 0.32 eV, or 12% of r²SCAN+rVV10's value. RPBE, without dispersion, has the same sign as r²SCAN+rVV10.", "zero_point_term_to_add_eV": {"r²SCAN+rVV10": 0.04}}], "notes": ["HSE06-D3(BJ)'s exact exchange is on VASP's coarser grid (PRECFOCK = Fast). "], "states": {"about": "All of these are r²SCAN+rVV10's, unless a key names another method. An atom's number is its place in the cell, and a bonded neighbour is any atom within about 1.3 times the sum of the covalent radii, which at a saddle can be a mere contact. Energies count from the surface before the step, with any arriving gas far away. A slab's gap and edges are those of the whole thin slab at its k-points, surface states and underside included, so they aren't the material's own. Those points omit Γ, so they can overstate even the slab's gap, and serve only to compare states. Where a molecule has no bound empty level, its LUMO is a state of its box. The dipole is the whole cell's, and is positive where its positive end is on top. Bader's charges are left out where their basins were doubtful, and on a slab with covalent bonds between like atoms, where their signs can mislead. Hirshfeld's are on another scale, and are usually several times smaller. ", "in_order": [{"state": "the surface before the step", "is": "a minimum", "bonded_neighbours_Å": {"Si11": "Si12 2.30, Si27 2.38, Si23 2.38", "Si12": "Si11 2.30, Si28 2.33, Si24 2.33"}, "hirshfeld_charges_e": {"Si11": -0.05, "Si12": 0.11}, "gap_eV": {"r²SCAN+rVV10": 1.17, "HSE06-D3(BJ)": 1.56}, "band_edges_from_the_vacuum_eV": {"r²SCAN+rVV10": {"highest_filled": -6.07, "lowest_empty": -4.9}, "HSE06-D3(BJ)": {"highest_filled": -6.32, "lowest_empty": -4.76}}, "dipole_e_Å": -1.1}, {"state": "the arriving gas", "is": "a molecule of GeCl₄", "lengths_Å": {"Ge159–Cl160": 2.12}, "bonded_neighbours_Å": {"Ge159": "Cl160 2.12, Cl161 2.12, Cl163 2.12, Cl162 2.12", "Cl160": "Ge159 2.12"}, "hirshfeld_charges_e": {"Ge159": 0.41, "Cl160": -0.1}, "homo_lumo_gap_eV": {"r²SCAN+rVV10": 5.27, "HSE06-D3(BJ)": 6.34}}, {"state": "the adsorbed complex", "is": "a minimum off the path, the lowest that was found with the gas whole, which may lie at another site", "energy_eV": -0.55, "lengths_Å": {"Ge159–Cl160": 2.09, "Cl162–Si12": 2.52, "Cl163–Cl157": 3.42}, "bonded_neighbours_Å": {"Si12": "Si28 2.35, Si24 2.35, Si11 2.37, Cl162 2.52", "Cl157": "Si15 2.07", "Ge159": "Cl163 2.09, Cl160 2.09, Cl161 2.11, Cl162 2.21", "Cl160": "Ge159 2.09", "Cl162": "Ge159 2.21, Si12 2.52", "Cl163": "Ge159 2.09"}, "hirshfeld_charges_e": {"Si12": 0.08, "Cl157": -0.1, "Ge159": 0.42, "Cl160": -0.05, "Cl162": 0.01, "Cl163": -0.05}, "gap_eV": {"r²SCAN+rVV10": 1.38, "HSE06-D3(BJ)": 1.84}, "dipole_e_Å": -0.63, "other_bonds_since_the_reactants": "Si12–Cl162 formed"}, {"state": "the surface after the step", "is": "a minimum", "energy_eV": -2.69, "lengths_Å": {"Ge159–Si12": 2.43, "Cl160–Si11": 2.06, "Ge159–Cl160": 3.78}, "bonded_neighbours_Å": {"Si11": "Cl160 2.06, Si23 2.34, Si27 2.35, Si12 2.44", "Si12": "Si28 2.38, Si24 2.39, Si11 2.44, Ge159 2.43", "Ge159": "Cl163 2.13, Cl162 2.14, Cl161 2.15, Si12 2.43", "Cl160": "Si11 2.06"}, "hirshfeld_charges_e": {"Si11": 0.1, "Si12": 0.02, "Ge159": 0.29, "Cl160": -0.08}, "gap_eV": {"r²SCAN+rVV10": 1.84, "HSE06-D3(BJ)": 2.28}, "band_edges_from_the_vacuum_eV": {"r²SCAN+rVV10": {"highest_filled": -6.49, "lowest_empty": -4.65}, "HSE06-D3(BJ)": {"highest_filled": -6.81, "lowest_empty": -4.52}}, "dipole_e_Å": -1.33}]}, "structures": {"about": "Positions in Å of the reacting groups and the atoms that hold them, with the vacuum along +z. The slab is periodic in its plane, so two bonded atoms may be printed a cell apart. The minima and saddles are r²SCAN+rVV10's.", "the surface before the step": "Si11 8.24 7.69 15.21; Si12 10.44 7.69 14.53; Si23 7.80 5.82 13.80; Si24 11.43 5.73 13.76; Si27 7.80 9.55 13.80; Si28 11.43 9.65 13.75", "the surface after the step": "Si11 8.28 7.67 14.93; Si12 10.71 7.69 15.07; Si23 7.79 5.73 13.72; Si24 11.43 5.78 13.84; Si27 7.77 9.64 13.76; Si28 11.41 9.61 13.83; Ge159 10.90 7.85 17.49; Cl160 7.21 7.56 16.68; Cl161 9.62 9.47 18.10; Cl162 10.05 6.13 18.44; Cl163 12.75 8.23 18.47"}, "run_times": ["relaxations with the learned potential PET-MAD and D3(BJ) (158 atoms): 81 s on 8 vCPUs (AMD EPYC).", "search for the step's paths with the learned potential PET-MAD and D3(BJ), 2 runs (163 atoms): 9,396 to 18,191 s each on 16 vCPUs (AMD EPYC).", "r²SCAN+rVV10 relaxation in VASP, with the learned potential PET-MAD choosing the steps, 6 runs (158 to 163 atoms): 728 to 5,352 s each on 32 vCPUs (AMD EPYC, Intel Xeon).", "r²SCAN+rVV10 single point in VASP, after a rough start in RPBE, 6 runs (158 to 163 atoms): 602 to 2,370 s each on 32 vCPUs (AMD EPYC).", "r²SCAN+rVV10 relaxation of a molecule in VASP, with the learned potential PET-MAD choosing the steps (5 atoms): 121 s on 8 vCPUs (AMD EPYC).", "r²SCAN+rVV10 single point of a molecule in VASP, after a rough start in RPBE (5 atoms): 112 s on 8 vCPUs (AMD EPYC).", "r²SCAN+rVV10 search for saddles and their ends in VASP, with the learned potential PET-MAD choosing the steps, 2 runs (163 atoms): 29,007 to 86,563 s each on 32 vCPUs (AMD EPYC).", "search for the lowest product with the learned potential PET-MAD and D3(BJ) (163 atoms): 307 s on 16 vCPUs (AMD EPYC).", "rev-vdW-DF2 single point of a molecule in VASP, after a rough start in RPBE (5 atoms): 62 s on 8 vCPUs (AMD EPYC).", "RPBE single point of a molecule in VASP, after a rough start in RPBE (5 atoms): 35 s on 8 vCPUs (AMD EPYC).", "HSE06-D3(BJ) single point of a molecule in VASP, after a rough start in RPBE (5 atoms): 48 s on 8 vCPUs (AMD EPYC).", "rev-vdW-DF2 single point in VASP, after a rough start in RPBE, 4 runs (158 to 163 atoms): 620 to 2,407 s each on 16 vCPUs (AMD EPYC, Intel Xeon).", "RPBE single point in VASP, after a rough start in RPBE, 4 runs (158 to 163 atoms): 399 to 1,391 s each on 16 vCPUs (AMD EPYC).", "HSE06-D3(BJ) single point in VASP, after a rough start in RPBE, 4 runs (158 to 163 atoms): 3,131 to 10,317 s each on 32 vCPUs (AMD EPYC, Intel Xeon).", "r²SCAN+rVV10 force constants by finite differences in VASP, 4 runs (158 to 163 atoms): 11,481 to 18,808 s each on 32 vCPUs (AMD EPYC).", "r²SCAN+rVV10 force constants by finite differences in VASP (5 atoms): 1,322 s on 8 vCPUs (Intel Xeon)."]}